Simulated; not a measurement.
{"formula": "PNH2F2", "space_group": "P2_1/c", "property": "Bader charges", "method": {"name": "r²SCAN+rVV10, with Bader's analysis of the density", "program": "our DFT code", "known_error": "In our tests on over 100 crystals, our DFT code's and VASP's mean charges of an element differed by 0.01 e in the median, and by about 0.3 e at most, in perchlorates, where our DFT code's match a calculation with all the electrons."}, "notes": ["A Bader charge is not an oxidation state: in a salt it's usually smaller, and in an alloy it also counts how the atoms share the space.", "Our own script averages the atoms' charges, and gives any maximum of the density on a bond between two like atoms of a non-metal or metalloid to those atoms.", "The remaining notes are on the crystal's structure and ground state.", "In a crystal of molecules, the gap in r²SCAN+rVV10 was typically 35 to 45% narrower than by G₀W₀ in our tests."], "structure": {"cell": {"a": 5.133, "b": 12.223, "c": 4.73, "beta": 114.42}, "sites": [["P", "4e", 0.221, 0.0848, 0.3621], ["N", "4e", 0.0659, 0.6629, 0.2647], ["H", "4e", 0.0817, 0.7265, 0.4116], ["H", "4e", 0.255, 0.6243, 0.3178], ["F", "4e", 0.3055, 0.0846, 0.0665], ["F", "4e", 0.4551, 0.1755, 0.5447]], "relaxed_in": "r²SCAN+rVV10", "starting_structure": "a measured one from the Crystallography Open Database"}, "values": {"mean_charges_e": {"P": 2.34, "N": -1.6, "H": 0.47, "F": -0.84}, "mean_basin_volumes_Å3": {"P": 13.8, "N": 16.9, "H": 3.1, "F": 15.3}}, "ground_state": {"method": "r²SCAN+rVV10", "program": "our DFT code", "energy_above_hull_meV_per_atom": 130, "magnetic_order": "none"}, "notes_on_the_results": {"notes": ["The remaining notes are on the crystal's structure and ground state.", "Its volume ends 9% smaller than in the measured structure from which it began. The calculation leaves out thermal and zero-point expansion."]}, "run_times": {"this_property": ["Our DFT code, r²SCAN+rVV10 single point with Bader charges (24 atoms, 168 k-points): 21 s on 16 vCPUs (Intel Xeon)."]}}